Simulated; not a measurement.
{"formula": "La8GeBi3Te4", "space_group": "R-3m", "property": "Bader charges", "method": {"name": "r²SCAN+rVV10, with Bader's analysis of the density", "program": "our DFT code", "known_error": "In our tests on over 100 crystals, our DFT code's and VASP's mean charges of an element differed by 0.01 e in the median, and by about 0.3 e at most, in perchlorates, where our DFT code's match a calculation with all the electrons."}, "notes": ["A Bader charge is not an oxidation state: in a salt it's usually smaller, and in an alloy it also counts how the atoms share the space.", "Our own script averages the atoms' charges, and gives any maximum of the density on a bond between two like atoms of a non-metal or metalloid to those atoms.", "Electrons between the atoms, as in an electride, count as an atom's unless the density has a maximum there.", "The values leave out spin–orbit coupling."], "structure": {"cell": {"a": 9.215, "c": 22.506}, "sites": [["La", "6c", 0, 0, 0.2509], ["La", "18h", 0.1598, 0.8402, 0.0792], ["Ge", "3a", 0, 0, 0], ["Bi", "9e", 0.5, 0, 0], ["Te", "3b", 0, 0, 0.5], ["Te", "9d", 0.5, 0, 0.5]], "relaxed_in": "r²SCAN+rVV10", "starting_structure": "a calculated one from the Alexandria database"}, "values": {"mean_charges_e": {"La": 1.54, "Ge": -1.95, "Bi": -1.61, "Te": -1.39}, "mean_basin_volumes_Å3": {"La": 24.9, "Ge": 39.5, "Bi": 45.4, "Te": 44.2}}, "ground_state": {"method": "r²SCAN+rVV10", "program": "our DFT code", "energy_above_hull_meV_per_atom": 12, "magnetic_order": "none"}, "run_times": {"this_property": ["Our DFT code, r²SCAN+rVV10 single point with Bader charges (16 atoms, 432 k-points): 42 s on 16 vCPUs (AMD EPYC)."]}}